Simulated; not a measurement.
{"formula": "TlCuPuSeS2", "space_group": "P2_1/m", "property": "relaxed structure and formation energy", "method": {"name": "r²SCAN+rVV10", "program": "dft", "known_error": "On compounds of Pa to Cm in our tests, with or without rVV10, it missed over 50 measured formation enthalpies by 0.07 to 0.08 eV per atom and 147 volumes by 2.2% on average."}, "notes": ["The values with spin–orbit coupling rest on a further run, with no atom moved and the spins started along c. All the others leave it out. With Pa to Cm we haven't tested the coupling's effect on the formation energy against measurement, and it can differ much between functionals and between programs.", "The hull is built from a list of measured and predicted phases of these elements, in the same method. Most of those were relaxed by a learned potential and then loosely by DFT, which in a few left the potential's cell as it was.", "In our tests the cohesive energies of 22 transition metals missed by 0.4 eV per atom on average, and a compound carries its elements' errors in proportion.", "In our tests the cohesive energies of Th to Cm missed by up to 1 eV per atom.", "Without spin–orbit coupling, which lowers free atoms of Tl, Pb, Bi and Po, the cohesive energy is too high.", "The density takes Pu's mass number as 244.", "The states at the Fermi level are averaged over about 0.1 eV.", "A label such as S1 counts that element's sites, in the structure's order.", "Our list of phases has no other structure of this formula, so none was compared.", "A partly filled 5f shell has several states in r²SCAN, and a calculation can end in one that is up to 0.1 eV per atom above the lowest, with another gap and another ranking of the magnetic orders.", "The moments on plutonium are the spins alone, without the orbital moment, which opposes the spin and is usually as large or larger. The real moments on plutonium, and their order, may be quite different, or they may vanish. With five 5f electrons plutonium's real moment is about 1 μB at most, and with six it is zero, so a larger spin here doesn't mean a larger real moment.", "Plutonium has no stable isotope, so this crystal is radioactive.", "r²SCAN puts the filled 5f levels of plutonium too high and the empty ones too low, which can close a gap, and then makes its magnetic order unreliable.", "r²SCAN+rVV10 can give a metal moments that are too large, or that the real one lacks, and can choose the wrong order."], "caution": "Some of these results are doubtful; see the notes after them.", "values": {"formation_energy_eV_per_atom": -1.089, "energy_above_hull_meV_per_atom": 42, "cohesive_energy_eV_per_atom": 4.26, "band_gap_eV": 0.0, "states_at_fermi_level_per_eV_per_atom": 0.46, "unenhanced_sommerfeld_coefficient_mJ_per_K2_per_mol_of_atoms": 1.09, "density_g_per_cm3": 7.22, "volume_Å3_per_atom": 25.1, "magnetic_order": "ferromagnetic", "kind_of_order_is_decided_in_this_method": false, "net_moment_μB_per_formula_unit": 4.11, "formation_energy_with_spin_orbit_eV_per_atom": -1.064, "band_gap_with_spin_orbit_eV": 0.0, "states_at_fermi_level_with_spin_orbit_per_eV_per_atom": 0.46, "dimensions_of_bonding": 3, "is_polar": false, "nearest_neighbours_Å": {"Cu–S": 2.32, "Cu–Se": 2.45, "Pu–S": 2.69, "Tl–S": 3.24}, "neighbours": {"Tl": "5 S (2 at 3.24, 2 at 3.26 and 1 at 3.28 Å) and 2 Se at 3.32 Å", "Cu": "1 S at 2.32 Å, 3 Se (1 at 2.45 and 2 at 2.48 Å) and 2 Cu at 2.70 Å [CuSSe₃ tetrahedron, angles 106 to 114°]", "Pu": "5 S (2 at 2.69, 1 at 2.73 and 2 at 2.74 Å) and 1 Se at 2.79 Å [PuS₅Se octahedron, angles 84 to 96°]", "Se": "3 Cu (1 at 2.45 and 2 at 2.48 Å), 1 Pu at 2.79 Å and 2 Tl at 3.32 Å", "S1": "1 Cu at 2.32 Å, 2 Pu at 2.69 Å and 3 Tl (2 at 3.26 and 1 at 3.28 Å)", "S2": "3 Pu (1 at 2.73 and 2 at 2.74 Å) and 2 Tl at 3.24 Å"}, "shortest_distances_of_other_pairs_Å": {"Cu–Pu": 3.32, "Tl–Cu": 3.72, "Tl–Tl": 3.99, "Pu–Pu": 3.99}, "lowest_mixture_of_other_formulas": [{"formula": "TlCuPuS3", "space_group": "Cmcm", "share_of_atoms": 0.667, "formation_energy_eV_per_atom": -1.176, "structure_is_from": "Alexandria"}, {"formula": "TlCuPuSe3", "space_group": "Cmcm", "share_of_atoms": 0.333, "formation_energy_eV_per_atom": -1.041, "structure_is_by_analogy": true}], "energy_above_that_mixture_meV_per_atom": 42}, "structure": {"cell": {"a": 8.618, "b": 3.989, "c": 9.127, "beta": 106.31}, "sites": [["Tl", "2e", 0.1913, 0.25, 0.2261], ["Cu", "2e", 0.0784, 0.25, 0.5909], ["Pu", "2e", 0.674, 0.25, 0.1588], ["Se", "2e", 0.7847, 0.25, 0.4771], ["S", "2e", 0.1209, 0.25, 0.8537], ["S", "2e", 0.5454, 0.25, 0.849]], "relaxed_in": "r²SCAN+rVV10", "before_relaxation": {"source": "a calculated one from the Open Quantum Materials Database", "space_group": "P2_1/m", "cell": {"a": 8.214, "b": 3.981, "c": 9.942, "beta": 109.35}, "sites": [["Tl", "2e", 0.2415, 0.25, 0.2736], ["Cu", "2e", 0.0763, 0.25, 0.5958], ["Pu", "2e", 0.6878, 0.25, 0.1515], ["Se", "2e", 0.7661, 0.25, 0.4499], ["S", "2e", 0.0875, 0.25, 0.8329], ["S", "2e", 0.5436, 0.25, 0.8659]]}}, "notes_on_the_results": {"notes": ["DFT reaches this structure both by itself and after a learned potential has taken the relaxation's first steps. No distortion of lower symmetry was looked for, except any that an order of spins or orbitals brings, so the crystal may be unstable against one.", "The crystal's relaxation moved far from the starting structure.", "Through its 2 Se and 5 S, Tl shares faces with 2 Tl, edges with 2 Tl, 3 Cu and 4 Pu, and corners with 3 Cu and 6 Pu. Through its 3 Se and 1 S, Cu shares edges with 3 Tl, 2 Cu and 2 Pu, and corners with 3 Tl, 2 Cu (Cu–Se–Cu 107°) and 1 Pu. Through its 1 Se and 5 S, Pu shares edges with 4 Tl, 2 Cu and 4 Pu, and corners with 6 Tl and 1 Cu.", "The formation energy is relative to hcp Tl, fcc Cu, distorted δ-Pu (not its usual form, antiferromagnetic in r²SCAN+rVV10, unlike the real metal), trigonal Se and orthorhombic S₈.", "The magnetic order is undecided, since a further order might lie lower by a rougher run, and the search that included it couldn't be completed."]}, "run_times": {"relaxation_and_ground_state": ["The learned potential PET-OMat, first guess at the structure, which DFT may not use (12 atoms): 11 s on 4 vCPUs (Intel Xeon).", "r²SCAN+rVV10 single point, 2 runs (12 atoms, 36 k-points, spin-polarised): 3.2 to 14 min each on 4 vCPUs (Intel Xeon).", "r²SCAN+rVV10 single point, 21 runs (spin-polarised, light settings): from 44 s (24 atoms, 80 k-points) to 10 min (12 atoms, 192 k-points) on 16 vCPUs, summing to 74 min.", "r²SCAN+rVV10 single point, 2 runs (spin-polarised): 18 min (24 atoms, 162 k-points) and 57 min (48 atoms, 48 k-points, light settings) on 32 vCPUs (Intel Xeon).", "r²SCAN+rVV10 relaxation, with its SCF unconverged, 2 runs (spin-polarised): 3.1 min (12 atoms, 120 k-points) and 12 min (48 atoms, 32 k-points) on 16 vCPUs.", "r²SCAN+rVV10 relaxation, with its SCF unconverged, 2 runs (48 atoms, 100 k-points, spin-polarised): 38 to 70 min each on 32 vCPUs (Intel Xeon).", "r²SCAN+rVV10 relaxation, 9 runs (spin-polarised): from 57 s (12 atoms, 48 k-points, 5 steps) to 38 min (12 atoms, 120 k-points, 11 steps) on 16 vCPUs, summing to 1.8 h.", "r²SCAN+rVV10 relaxation, 2 runs (spin-polarised): 54 min (24 atoms, 162 k-points, 6 steps) and 4.8 h (48 atoms, 32 k-points, 8 steps) on 32 vCPUs (Intel Xeon).", "r²SCAN+rVV10 relaxation, out of memory (48 atoms, 100 k-points, spin-polarised): 7 s on 32 vCPUs (AMD EPYC).", "r²SCAN+rVV10 single point with band energies, 2 runs (12 atoms, 320 k-points, spin-polarised): 71 s (bands at 66 k-points) and 11 min (bands at 226 k-points) on 16 vCPUs.", "r²SCAN+rVV10 single point with density of states (12 atoms, 72 k-points, 576-point k-mesh for the density of states, spin-polarised): 48 s on 16 vCPUs (AMD EPYC).", "r²SCAN+rVV10+SOC single point with density of states (12 atoms, 72 k-points, 576-point k-mesh for the density of states): 15 min on 16 vCPUs (Intel Xeon).", "Together these used 341 vCPU-hours."]}}